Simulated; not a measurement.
{"reaction": "Rh(allyl)(chd) → Rh(chd) + allyl", "what": "Loss of allyl from (allyl)(1,3-cyclohexadiene)rhodium as a radical, in the gas", "ligands": {"allyl": "allyl", "chd": "1,3-cyclohexadiene"}, "about": "Each species is calculated as one uncharged molecule in vacuum, in its lowest form found, whatever its form in a real solid, liquid or vapour. Molecules are chosen to fill series, and some have never been made.", "series": ["Loss of X from Rh(chd)X as a radical, in the gas"], "method": {"program": "The DFT code, in Gaussian basis sets, with all electrons and scalar relativity (X2C).", "structures": "Shapes, conformers and spins were searched with the learned potential OrbMol-v2. The lowest few of each spin were then relaxed in PBE0-D3(BJ), which also gave the harmonic vibrations. That used x2c-TZVPPall on C and H, and the energies' basis on other atoms.", "energies": "Single points on those structures, each with a search for lower electronic states, in x2c-TZVPPall (quadruple zeta from K on) with added diffuse functions, and with no counterpoise correction. Open shells are unrestricted, and so is a singlet where that lowers it. Each species has the spin that is lowest in ωB97M-V, which is the main method. ωB97M(2) is a double hybrid. Its second-order term can fail badly for a partly filled d shell, above all in the first row.", "CCSD(T)": "On restricted Hartree–Fock orbitals, in x2c-TZVPPall, plus MP2's change on going to x2c-QZVPPall with added diffuse functions. Hf to Hg instead have cc-pwCVTZ-PP and cc-pwCVQZ-PP, with core potentials. The valence is correlated, with any shells just under it, and the rest is frozen. It isn't extrapolated to a complete basis. Where CCSD(T)'s reference wasn't Hartree–Fock's lowest determinant, both runs of MP2 kept that reference, by maximum overlap. ", "thermal_terms": "An ideal gas at 1 bar, of rigid rotors with PBE0-D3(BJ)'s unscaled harmonic vibrations. The entropy of modes under about 100 cm⁻¹ is damped by Grimme's formula. Only one conformer counts, so entropies and free energies of floppy molecules are rough. All the methods share these terms, and the spin–orbit shift.", "charges_and_bond_orders": "Intrinsic charges and spin populations come from the DFT code's own form of intrinsic atomic orbitals, and bond orders are Wiberg–Mayer indices in similar orbitals.", "spin_orbit_coupling": "Its shift is that of self-consistent two-component PBE0, in a triple-zeta basis with spin–orbit core potentials on heavy atoms. A light degenerate radical has its first-order lowering instead, and a free F, Cl or Br atom has its hydride's shift plus that lowering (an atom's from the DFT code's built-in PBE atom)."}, "check_against_measurements": "This reaction counts as unchecked, as the check had too few cases like it. On 30 measured transition metals' bond enthalpies (nearly all to F, Cl or methyl, and none of them to Zr or Hf), ωB97M-V is off by a mean of 18 kJ/mol (4.8%), and passes the marks that were set beforehand.", "check_of_the_search": "Of 139 random reactions that were searched again, with 2.5 times the effort and other random starts, 0 of 263 species and 2 of 32 saddles came out over 4 kJ/mol lower. The largest fall in a barrier was 41 kJ/mol (13%). The reaction enthalpies moved by a mean of 0.1 kJ/mol (0.04%). That leaves out 1 whose repeat hadn't ended.", "doubts": ["Some of these results are doubtful; see the notes after them."], "products_less_reactants": {"enthalpy_at_298_K_kJ_per_mol": {"ωB97M-V": 335.7, "PBE0-D3(BJ)": 337.1, "r²SCAN-D4": 342.1, "ωB97M(2)": 375.7, "CCSD(T)": 362.9}, "agreement": "The 5 values agree on its sign. They span 40 kJ/mol, or 12% of ωB97M-V's.", "its_parts_kJ_per_mol": {"ωB97M-V electronic energy": 347.7, "spin–orbit shift": -0.5, "PBE0-D3(BJ) zero-point energy": -14.8, "heating to 298 K": 3.3}, "PBE0-D3(BJ)_entropy_at_298_K_J_per_mol_K": 201, "ωB97M-V_Gibbs_energy_at_1_bar_kJ_per_mol": {"298 K": 276, "500 K": 234, "700 K": 193}, "D3(BJ)_dispersion's_part_of_PBE0's_value_kJ_per_mol": 15.9}, "the_broken_bond_in_PBE0-D3(BJ)": {"ligand": "allyl", "binds": "by 3 of its 3 possible donor atoms", "distances_Å": {"Rh–C": [2.144, 2.144, 2.166]}, "sum_of_those_bonds'_orders": 1.14, "ligand's_intrinsic_charge_e": -0.3, "ligand's_Bader_charge_e": -0.25, "electronic_energy_to_part_the_unrelaxed_fragments_kJ_per_mol": 391, "their_relaxation_afterwards_kJ_per_mol": {"the rest": -2, "the ligand": -39}}, "ceilings_on_the_rate": {"method": "A rough ceiling, as no path was searched: the equilibrium constant, times the rate at which the two products would rejoin if every collision of hard spheres 5 Å across did so, and at most kT/h. A barrier to rejoining, a change of spin or the need to line up makes the real rate lower, perhaps by powers of ten. It's the forward rate alone, in the high-pressure limit, so a small molecule at a reactor's pressure can be far slower, and a surface far faster. The rates aren't checked against measurements, and an error of 10 kJ/mol changes one 8-fold at 300 °C. The methods share their entropies, whose error can be tenfold too, and isn't in the spread.", "200 °C": {"log10_of_the_rate_per_s": {"ωB97M-V": -16.6, "PBE0-D3(BJ)": -16.8, "r²SCAN-D4": -17.4, "ωB97M(2)": -21.1, "CCSD(T)": -19.6}, "spread_across_methods_in_powers_of_ten": 4.4, "in_ωB97M-V": {"set_by": "the products' parting", "ΔH_kJ_per_mol": 335, "log10_of_the_prefactor_of_exp(−ΔH/RT)_per_s": 20.3}}, "300 °C": {"log10_of_the_rate_per_s": {"ωB97M-V": -10.2, "PBE0-D3(BJ)": -10.3, "r²SCAN-D4": -10.8, "ωB97M(2)": -13.8, "CCSD(T)": -12.7}, "spread_across_methods_in_powers_of_ten": 3.6, "in_ωB97M-V": {"set_by": "the products' parting", "ΔH_kJ_per_mol": 334, "log10_of_the_prefactor_of_exp(−ΔH/RT)_per_s": 20.2}}, "400 °C": {"log10_of_the_rate_per_s": {"ωB97M-V": -5.7, "PBE0-D3(BJ)": -5.8, "r²SCAN-D4": -6.2, "ωB97M(2)": -8.8, "CCSD(T)": -7.8}, "spread_across_methods_in_powers_of_ten": 3.1, "in_ωB97M-V": {"set_by": "the products' parting", "ΔH_kJ_per_mol": 333, "log10_of_the_prefactor_of_exp(−ΔH/RT)_per_s": 20.1}}}, "species": [{"species": "Rh(allyl)(chd)", "name": "(allyl)(1,3-cyclohexadiene)rhodium", "formula": "C9H13Rh", "spin": "singlet", "spins_tried": ["singlet", "triplet"], "starts_relaxed": {"by the learned potential": 54, "by DFT, until clearly higher": 3}, "in_PBE0-D3(BJ)": {"bonds_to_the_centre": [{"ligand": "allyl", "count": 1, "binds": "by 3 of its 3 possible donor atoms", "distances_Å": {"Rh–C": [2.144, 2.144, 2.166]}, "sum_of_those_bonds'_orders": 1.14, "ligand's_intrinsic_charge_e": -0.3}, {"ligand": "chd", "count": 1, "binds": "by 4 of its 4 possible donor atoms", "distances_Å": {"Rh–C": [2.102, 2.102, 2.17, 2.172]}, "sum_of_those_bonds'_orders": 1.63, "ligand's_intrinsic_charge_e": -0.18}], "angles_degrees": {"allyl–Rh–chd": [165]}, "centre's_charge_e": {"intrinsic": 0.49, "Bader": 0.37}, "dipole_moment_D": 0.71, "highest_filled_level_eV": -5.72, "orbital_gap_eV": 4.62, "zero_point_energy_kJ_per_mol": 512.0, "entropy_at_298_K_J_per_mol_K": 409, "strongest_harmonic_infrared_bands_[cm⁻¹,km/mol]": [[499, 24], [3026, 88], [3092, 24], [3171, 23], [3222, 24]], "atoms_Å": "Rh 0.000 0.000 0.000; C 1.197 -1.738 -0.383; C -0.099 -1.981 -0.869; C -1.196 -1.779 -0.015; H 1.430 -1.983 0.652; H 2.038 -1.739 -1.064; H -0.263 -2.049 -1.940; H -2.203 -1.811 -0.412; H -1.100 -2.027 1.041; C -1.092 1.980 -1.851; C 0.428 2.011 -2.079; C 1.199 1.599 -0.852; C 0.758 1.911 0.439; C -0.666 1.884 0.652; C -1.453 1.547 -0.455; H -1.526 2.970 -2.037; H -1.569 1.305 -2.564; H 0.703 1.353 -2.906; H 0.750 3.017 -2.375; H 2.263 1.440 -0.991; H 1.442 2.012 1.273; H -1.078 1.966 1.650; H -2.504 1.349 -0.277"}}, {"species": "Rh(chd)", "name": "(1,3-cyclohexadiene)rhodium", "formula": "C6H8Rh", "spin": "doublet", "⟨S²⟩_in_ωB97M-V": 0.755, "spins_tried": ["doublet", "quartet"], "starts_relaxed": {"by the learned potential": 46, "by DFT, until clearly higher": 4}, "in_PBE0-D3(BJ)": {"bonds_to_the_centre": [{"ligand": "chd", "count": 1, "binds": "by 4 of its 4 possible donor atoms", "distances_Å": {"Rh–C": [2.072, 2.079, 2.203, 2.205]}, "sum_of_those_bonds'_orders": 1.9, "ligand's_intrinsic_charge_e": -0.29}], "centre's_charge_e": {"intrinsic": 0.29, "Bader": 0.18}, "centre's_intrinsic_spin_population": 0.74, "dipole_moment_D": 0.77, "highest_filled_level_eV": -4.25, "orbital_gap_eV": 2.66, "zero_point_energy_kJ_per_mol": 323.4, "entropy_at_298_K_J_per_mol_K": 352, "strongest_harmonic_infrared_bands_[cm⁻¹,km/mol]": [[531, 41], [774, 55], [3003, 23], [3021, 85], [3080, 32]], "atoms_Å": "Rh 0.000 0.000 0.000; C 2.684 0.021 -1.193; C 1.985 1.259 -1.789; C 0.889 1.800 -0.906; C 0.988 1.754 0.490; C 1.677 0.617 1.064; C 2.171 -0.345 0.176; H 3.765 0.197 -1.134; H 2.563 -0.839 -1.857; H 2.721 2.053 -1.966; H 1.568 1.022 -2.771; H 0.268 2.577 -1.341; H 0.483 2.468 1.130; H 1.688 0.470 2.138; H 2.562 -1.265 0.599"}}, {"species": "allyl", "name": "allyl radical", "formula": "C3H5", "smiles": "[CH2]C=C", "spin": "doublet", "⟨S²⟩_in_ωB97M-V": 0.783}], "notes_on_the_results": {"doubts": ["ωB97M-V's reaction energy is 27 kJ/mol below CCSD(T)'s 375 (both electronic), so the main value is unsure.", "In PBE0-D3(BJ), Rh(chd) keeps 1 stray imaginary mode, of up to 51i cm⁻¹, which pushing the atoms that way didn't remove.", "The DFT code warned of allyl in CCSD(T) (reference not lowest), so that method's value is less sure."]}, "run_times": ["search over shapes, conformers and spins, with the learned potential OrbMol-v2, 3 runs (8 to 23 atoms): 24 to 290 s each on 4 vCPUs (AMD EPYC).", "PBE0-D3(BJ) relaxations and vibrations, in the DFT code, 2 runs (15 to 23 atoms): 526 to 590 s each on 8 vCPUs (AMD EPYC).", "single points in four functionals, with PBE0's charges and bond orders, in the DFT code, 2 runs (15 to 23 atoms): 216 to 250 s each on 8 vCPUs (AMD EPYC).", "PBE0-D3(BJ) relaxations and vibrations, in the DFT code (8 atoms): 36 s on 4 vCPUs (AMD EPYC).", "single points in four functionals, with PBE0's charges and bond orders, in the DFT code (8 atoms): 14 s on 4 vCPUs (AMD EPYC).", "PBE0 single points without and with spin–orbit coupling, in the DFT code (23 atoms): 18 s on 8 vCPUs (AMD EPYC).", "CCSD(T) in a triple-zeta basis, and MP2 in a quadruple-zeta one, in the DFT code (23 atoms): 30 s on one H200.", "PBE0 single points without and with spin–orbit coupling, in the DFT code, 2 runs (8 to 15 atoms): 6 to 97 s each on 4 vCPUs (AMD EPYC).", "CCSD(T) in a triple-zeta basis, and MP2 in a quadruple-zeta one, in the DFT code, in which at least one calculation stopped for want of memory (15 atoms): 327 s on 16 vCPUs (AMD EPYC).", "CCSD(T) in a triple-zeta basis, and MP2 in a quadruple-zeta one, in the DFT code (15 atoms): 685 s on 32 vCPUs (AMD EPYC).", "CCSD(T) in a triple-zeta basis, and MP2 in a quadruple-zeta one, in the DFT code, 2 runs (8 atoms): 27 to 34 s each on 8 vCPUs (AMD EPYC).", "PBE0-D3(BJ) single points of the two unrelaxed fragments, in the DFT code (15 atoms): 14 s on 8 vCPUs (AMD EPYC)."]}